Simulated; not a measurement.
{"formula": "Fe3Rh4Zn", "space_group": "R-3m", "property": "electric field gradients and quadrupole couplings", "method": {"name": "r²SCAN", "program": "dft", "known_error": "In our tests on 74 crystals, none a known magnet or with a U, 83 quadrupole couplings lay typically 10% from the measured ones, but small ones can be far off, and in four salts with nearly degenerate d orbitals Fe's Mössbauer splittings were mostly 1.6 to 3 times too large."}, "notes": ["The gradients are for atoms at rest. Vzz is the tensor's principal value of largest size. A coupling is the size of eQVzz/h, for the isotope's tabulated quadrupole moment Q (Stone, IAEA, INDC(NDS)-0833, 2021). A site's number counts its element's sites in the structure's order.", "The gradients are those of the magnetic state, whose order, uneven filling of the orbitals or slight distortion can give a site a gradient or an asymmetry that the structure's symmetry forbids. Where it makes a site's atoms differ, the largest is given. An NQR line leaves out the hyperfine field of that order, which would split it.", "The remaining notes are on the crystal's structure and ground state.", "r²SCAN can give a metal moments that are too large, or that the real one lacks, and can choose the wrong order."], "caution": "The crystal's structure or ground state is in some doubt; see the notes after the results.", "values": {"sites": {"Fe1": {"Vzz_1e21_V_per_m2": -0.51, "asymmetry": 0.0}, "Fe2": {"Vzz_1e21_V_per_m2": 0.17, "asymmetry": 0.0}, "Rh1": {"Vzz_1e21_V_per_m2": -0.34, "asymmetry": 0.0}, "Rh2": {"Vzz_1e21_V_per_m2": 0.3, "asymmetry": 0.0}, "Zn": {"Vzz_1e21_V_per_m2": 0.39, "asymmetry": 0.0, "Vzz_axis": "along c (towards a neighbouring Rh)", "isotope": "67Zn", "quadrupole_coupling_size_MHz": 1.14, "highest_NQR_line_MHz": 0.342}}}, "structure": {"cell": {"a": 4.229, "c": 20.74}, "sites": [["Fe", "3a", 0, 0, 0], ["Fe", "6c", 0, 0, 0.2481], ["Rh", "6c", 0, 0, 0.123], ["Rh", "6c", 0, 0, 0.3729], ["Zn", "3b", 0, 0, 0.5]], "relaxed_in": "r²SCAN", "starting_structure": "a guess, made by putting other elements into another crystal's structure, and relaxing or resizing it with learned potentials"}, "ground_state": {"method": "r²SCAN", "program": "dft", "energy_above_hull_meV_per_atom": 0, "magnetic_order": "ferromagnetic"}, "notes_on_the_results": {"notes": ["At Fe1, Fe2, Rh1 and Rh2, a coarser mesh of k-points may change the gradient by up to a quarter, or by 0.04 × 10²¹ V/m² where it is small.", "The remaining notes are on the crystal's structure and ground state.", "The ground state leaves out spin–orbit coupling, which is strong on Rh, and can change or remove the moments, and with them the order and any gap."]}, "run_times": {"this_property": ["r²SCAN single point with electric field gradients, 2 runs (8 atoms, spin-polarised): 32 s (1,728 k-points) and 59 s (4,000 k-points) on 16 vCPUs (AMD EPYC)."]}}